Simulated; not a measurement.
{"formula": "Mn(SO4)F", "space_group": "C2/c", "property": "dielectric response", "method": {"name": "PBEsol+U (U = 3.9 eV on Mn) perturbation theory, at 0 K", "program": "dft", "known_error": "In our tests of PBEsol on magnetic insulators, nearly all with a U, the electronic permittivity was typically 17% above the measured one (17 crystals, whose mean errors ran from 5 to 40%), and the static one typically 15% off, mostly too high, and at worst by about 43% (19, many measured at room temperature)."}, "notes": ["The remaining notes are on the crystal's structure and ground state.", "In our tests on oxides, the gap in r²SCAN with a U missed measured ones by 0.5 eV on average, and was about as often too wide as too narrow.", "r²SCAN+U can choose the wrong magnetic order, or give one to a crystal that really has none."], "caution": "The crystal's structure or ground state is in some doubt; see the notes after the results.", "values": {"static_permittivity": null, "electronic_permittivity": null, "ionic_permittivity": null, "refractive_index": null, "principal_refractive_indices": null, "birefringence": null, "reflectance_below_the_gap": null, "electronic_polarisability_Å3_per_formula_unit": null, "static_permittivity_tensor": null, "electronic_permittivity_tensor": null, "born_charges_e": null, "infrared_active_frequencies_cm-1": null, "permittivity_that_each_adds": null, "other_optical_frequencies_cm-1": null, "highest_polar_longitudinal_frequency_cm-1": null}, "structure": {"cell": {"a": 7.156, "b": 7.35, "c": 7.096, "beta": 117.62}, "sites": [["Mn", "4c", 0.25, 0.25, 0], ["S", "4e", 0, 0.1359, 0.25], ["O", "8f", 0.1, 0.2652, 0.1608], ["O", "8f", 0.1603, 0.0266, 0.4196], ["F", "4e", 0, 0.6753, 0.25]], "relaxed_in": "r²SCAN+U (U = 1.7 eV on Mn)", "starting_structure": "a calculated one, made by putting other elements into a structure from the Materials Project or the Crystallography Open Database and relaxing it with the learned potential PET-OMat"}, "ground_state": {"method": "r²SCAN+U", "program": "dft", "energy_above_hull_meV_per_atom": 16, "magnetic_order": "antiferromagnetic"}, "notes_on_the_results": {"notes": ["No permittivity is given. In r²SCAN+U the gap is under 0.3 eV, so the crystal was relaxed again in PBEsol+U, with a U of 3.9 eV on Mn. These results are for that crystal, and the structure that is given is the one from which it began. The new cell is 1.6% larger. In PBEsol+U the crystal has no gap, so it screens a steady field completely.", "The remaining notes are on the crystal's structure and ground state.", "The crystal lies 16 meV per atom above another structure of this formula, one built by analogy with a form of FeSO₄F, in space group P-1.", "In rougher runs, whose k-points may differ, another magnetic order lies only 1.8 meV per Mn above the one that is given, and has a gap in r²SCAN+U that is about 0.4 eV wider."]}, "run_times": {"this_property": ["PBEsol+U single point, 2 runs (28 atoms, 36 k-points, spin-polarised): 16 to 23 s each on 4 vCPUs (Intel Xeon).", "PBEsol+U single point (28 atoms, 256 k-points, spin-polarised): 16 s on 16 vCPUs (AMD EPYC).", "PBEsol+U search for the lowest filling of the orbitals (28 atoms, 8 k-points, spin-polarised, light settings): 85 s on 4 vCPUs (AMD EPYC).", "PBEsol+U relaxation (28 atoms, 120 k-points, spin-polarised, 7 steps): 41 s on 16 vCPUs (Intel Xeon).", "PBEsol+U single point with band energies, 2 runs (28 atoms, 256 k-points, spin-polarised): 34 s (bands at 5 k-points) and 85 s (bands at 224 k-points) on 16 vCPUs (Intel Xeon).", "Together these used 55 vCPU-minutes."]}}